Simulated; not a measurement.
{"material": "amorphous Zn₀.₉Y₀.₁O₁.₀₅ on 4H-SiC", "family": "amorphous insulators on GaN and silicon carbide", "design": {"channel": "4H-SiC", "host": "Zn", "guest": "Y", "share": 0.1, "nitrogen": 0}, "what": "one periodic stack of amorphous Zn₀.₉Y₀.₁O₁.₀₅ and 4H-SiC(0001), with two interfaces", "formula": "Y6Zn55C120H24O76Si120", "method": "Quenched from the melt with the learned potential PET-MAD, and partly relaxed in r²SCAN with the channel's inner planes held. The barriers use this stack's line-up, HSE06 edges for the channel, and dielectric-dependent PBE0 edges for the vibrating glass. The channel is two mirrored halves, whose backs are capped with hydrogen and face each other across a gap.", "check_against_measurements": {"summary": "Barriers for holes were compared with 18 photoemission values from three groups, mostly of simple oxides on GaN. A change of insulator within one group's values was 0.63 eV off, against 1.03 eV for predicting no change, but among the metal oxides alone it was hardly better than predicting no change. Barriers for electrons failed the same check (1.6 eV off, no better than no change), and oxynitrides, the interface's own dipole and the other properties are unchecked.", "properties": {"barrier for holes": {"bar": "missed, with an error in a change of 0.63 eV, where 0.5 was allowed and predicting no change gives 1.03", "least_change_taken_as_resolved": "0.65 eV"}}, "failed": {"barrier for electrons": "an error in a change of 1.63 eV, against a bar of 0.50 and 1.60 for predicting no change"}}, "known_limit": "Against 12 measured cases on GaN and SiC, ten of this method's conduction edges were within about 0.8 eV, as often high as low. MgO's was about 3 eV too low, and that of an oxide of Al and Ti 1.5 eV too high. So a change in the barrier for electrons between insulators was no better than predicting none.", "caveats": ["By our own rule, a cell is partly crystallised if its cations' strongest Bragg peak is over half a perfect crystal's. Glassy ones have 0.15 to 0.4 of it, and some lie between.", "The hybrid's gaps of these glasses can miss those of real films by about 2 eV either way. Silica's is 9.9 eV against a measured 8.9 (Afanas'ev and Stesmans, 2000), and MgO's barriers on GaN are 2.3 eV for holes and 0.1 for electrons, against a measured 1.2 and 2.8 (Supardan and colleagues, 2019)."], "quench_ps": 14.7, "partly_crystallised": false, "strongest_bragg_peak_of_the_cations": 0.412, "barriers_ev": {"electrons": -1.627, "holes": 1.703}, "r2scan_gap_at_one_k_point_ev": 1.074, "largest_force_left_ev_angstrom": 0.139, "structure_from_learned_potential": {"lattice_angstrom": [[9.228, 5.328, 0.0], [-9.228, 5.328, 0.0], [0.0, 0.0, 46.448]], "sites_fractional": [["Si", 0.9998, 0.5013, 0.59], ["Si", 0.1676, 0.8363, 0.5901], ["Si", 0.9984, 0.001, 0.5894], ["Si", 0.1669, 0.334, 0.5906], ["Si", 0.3334, 0.6679, 0.59], ["Si", 0.3334, 0.1683, 0.5906], ["Si", 0.5011, 0.5025, 0.5903], ["Si", 0.6664, 0.8355, 0.5896], ["Si", 0.4984, 0.0018, 0.5902], ["Si", 0.6676, 0.3366, 0.5899], ["Si", 0.8335, 0.6682, 0.5897], ["Si", 0.8336, 0.1686, 0.5903], ["C", 0.1668, 0.6686, 0.5768], ["C", 0.3332, 0.0025, 0.5766], ["C", 0.1669, 0.1679, 0.5769], ["C", 0.3332, 0.5006, 0.5769], ["C", 0.4994, 0.8353, 0.5766], ["C", 0.4996, 0.3348, 0.5769], ["C", 0.6667, 0.6683, 0.5765], ["C", 0.8329, 0.002, 0.5763], ["C", 0.6665, 0.1683, 0.577], ["C", 0.8339, 0.5017, 0.5763], ["C", 0.0004, 0.8349, 0.5765], ["C", 0.0009, 0.3346, 0.5768], ["Si", 0.1666, 0.667, 0.536], ["Si", 0.3333, 0.0005, 0.5359], ["Si", 0.1668, 0.167, 0.536], ["Si", 0.3332, 0.4999, 0.536], ["Si", 0.4998, 0.8337, 0.5359], ["Si", 0.4998, 0.3334, 0.536], ["Si", 0.6665, 0.6668, 0.5358], ["Si", 0.8332, 0.0004, 0.5357], ["Si", 0.6666, 0.1668, 0.536], ["Si", 0.8334, 0.5002, 0.5358], ["Si", 0.0001, 0.8335, 0.5358], ["Si", 0.0002, 0.3335, 0.536], ["C", 0.1667, 0.5, 0.5224], ["C", 0.3333, 0.8333, 0.5224], ["C", 0.1667, 1.0, 0.5224], ["C", 0.3333, 0.3333, 0.5224], ["C", 0.5, 0.6667, 0.5224], ["C", 0.5, 0.1667, 0.5224], ["C", 0.6667, 0.5, 0.5224], ["C", 0.8333, 0.8333, 0.5224], ["C", 0.6667, 1.0, 0.5224], ["C", 0.8333, 0.3333, 0.5224], ["C", 0.0, 0.6667, 0.5224], ["C", 0.0, 0.1667, 0.5224], ["Si", 0.1667, 0.5, 0.4816], ["Si", 0.3333, 0.8333, 0.4816], ["Si", 0.1667, 1.0, 0.4816], ["Si", 0.3333, 0.3333, 0.4816], ["Si", 0.5, 0.6667, 0.4816], ["Si", 0.5, 0.1667, 0.4816], ["Si", 0.6667, 0.5, 0.4816], ["Si", 0.8333, 0.8333, 0.4816], ["Si", 0.6667, 1.0, 0.4816], ["Si", 0.8333, 0.3333, 0.4816], ["Si", 0.0, 0.6667, 0.4816], ["Si", 0.0, 0.1667, 0.4816], ["C", 0.1667, 0.6667, 0.468], ["C", 0.3333, 0.0, 0.468], ["C", 0.1667, 0.1667, 0.468], ["C", 0.3333, 0.5, 0.468], ["C", 0.5, 0.8333, 0.468], ["C", 0.5, 0.3333, 0.468], ["C", 0.6667, 0.6667, 0.468], ["C", 0.8333, 0.0, 0.468], ["C", 0.6667, 0.1667, 0.468], ["C", 0.8333, 0.5, 0.468], ["C", 0.0, 0.8333, 0.468], ["C", 0.0, 0.3333, 0.468], ["Si", 0.1667, 0.6667, 0.4274], ["Si", 0.3333, 0.0, 0.4274], ["Si", 0.1667, 0.1667, 0.4274], ["Si", 0.3333, 0.5, 0.4274], ["Si", 0.5, 0.8333, 0.4274], ["Si", 0.5, 0.3333, 0.4274], ["Si", 0.6667, 0.6667, 0.4274], ["Si", 0.8333, 0.0, 0.4274], ["Si", 0.6667, 0.1667, 0.4274], ["Si", 0.8333, 0.5, 0.4274], ["Si", 0.0, 0.8333, 0.4274], ["Si", 0.0, 0.3333, 0.4274], ["C", 1.0, 0.5, 0.4139], ["C", 0.1667, 0.8333, 0.4139], ["C", 0.0, 0.0, 0.4139], ["C", 0.1667, 0.3333, 0.4139], ["C", 0.3333, 0.6667, 0.4139], ["C", 0.3333, 0.1667, 0.4139], ["C", 0.5, 0.5, 0.4139], ["C", 0.6667, 0.8333, 0.4139], ["C", 0.5, 1.0, 0.4139], ["C", 0.6667, 0.3333, 0.4139], ["C", 0.8333, 0.6667, 0.4139], ["C", 0.8333, 0.1667, 0.4139], ["Si", 1.0, 0.5, 0.3732], ["Si", 0.1667, 0.8333, 0.3732], ["Si", 0.0, 0.0, 0.3732], ["Si", 0.1667, 0.3333, 0.3732], ["Si", 0.3333, 0.6667, 0.3732], ["Si", 0.3333, 0.1667, 0.3732], ["Si", 0.5, 0.5, 0.3732], ["Si", 0.6667, 0.8333, 0.3732], ["Si", 0.5, 1.0, 0.3732], ["Si", 0.6667, 0.3333, 0.3732], ["Si", 0.8333, 0.6667, 0.3732], ["Si", 0.8333, 0.1667, 0.3732], ["C", 0.1667, 0.6667, 0.3596], ["C", 0.3333, 0.0, 0.3596], ["C", 0.1667, 0.1667, 0.3596], ["C", 0.3333, 0.5, 0.3596], ["C", 0.5, 0.8333, 0.3596], ["C", 0.5, 0.3333, 0.3596], ["C", 0.6667, 0.6667, 0.3596], ["C", 0.8333, 0.0, 0.3596], ["C", 0.6667, 0.1667, 0.3596], ["C", 0.8333, 0.5, 0.3596], ["C", 0.0, 0.8333, 0.3596], ["C", 0.0, 0.3333, 0.3596], ["H", 0.1667, 0.6667, 0.3365], ["H", 0.3333, 0.0, 0.3365], ["H", 0.1667, 0.1667, 0.3365], ["H", 0.3333, 0.5, 0.3365], ["H", 0.5, 0.8333, 0.3365], ["H", 0.5, 0.3333, 0.3365], ["H", 0.6667, 0.6667, 0.3365], ["H", 0.8333, 0.0, 0.3365], ["H", 0.6667, 0.1667, 0.3365], ["H", 0.8333, 0.5, 0.3365], ["H", 0.0, 0.8333, 0.3365], ["H", 0.0, 0.3333, 0.3365], ["Si", 0.9984, 0.4999, 0.0006], ["Si", 0.1702, 0.8335, 0.9979], ["Si", 0.0026, 0.0008, 0.9979], ["Si", 0.1659, 0.3333, 0.9992], ["Si", 0.3362, 0.6676, 0.0002], ["Si", 0.3348, 0.1698, 0.9994], ["Si", 0.5031, 0.5034, 1.0], ["Si", 0.6689, 0.8364, 0.9999], ["Si", 0.5018, 0.0027, 0.0007], ["Si", 0.6685, 0.337, 0.0002], ["Si", 0.8352, 0.6688, 0.9996], ["Si", 0.8339, 0.1674, 0.9995], ["C", 0.1681, 0.6674, 0.0131], ["C", 0.3338, 0.0016, 0.0127], ["C", 0.1679, 0.1679, 0.0131], ["C", 0.3339, 0.4999, 0.0132], ["C", 0.5019, 0.8356, 0.0136], ["C", 0.5011, 0.3354, 0.0134], ["C", 0.669, 0.6698, 0.0134], ["C", 0.8356, 0.0017, 0.0129], ["C", 0.6683, 0.169, 0.0134], ["C", 0.8337, 0.5023, 0.014], ["C", 0.0038, 0.8345, 0.0121], ["C", 0.0, 0.3334, 0.0132], ["Si", 0.1668, 0.6671, 0.0539], ["Si", 0.3328, 0.0001, 0.0538], ["Si", 0.1668, 0.1668, 0.0537], ["Si", 0.3331, 0.4996, 0.0539], ["Si", 0.5004, 0.8337, 0.0542], ["Si", 0.4999, 0.3336, 0.054], ["Si", 0.6672, 0.6673, 0.0541], ["Si", 0.834, 0.0004, 0.0537], ["Si", 0.6671, 0.1671, 0.0541], ["Si", 0.8333, 0.5005, 0.0543], ["Si", 0.001, 0.8338, 0.0534], ["Si", 0.0001, 0.333, 0.054], ["C", 0.1667, 0.5, 0.0676], ["C", 0.3333, 0.8333, 0.0676], ["C", 0.1667, 1.0, 0.0676], ["C", 0.3333, 0.3333, 0.0676], ["C", 0.5, 0.6667, 0.0676], ["C", 0.5, 0.1667, 0.0676], ["C", 0.6667, 0.5, 0.0676], ["C", 0.8333, 0.8333, 0.0676], ["C", 0.6667, 1.0, 0.0676], ["C", 0.8333, 0.3333, 0.0676], ["C", 0.0, 0.6667, 0.0676], ["C", 0.0, 0.1667, 0.0676], ["Si", 0.1667, 0.5, 0.1084], ["Si", 0.3333, 0.8333, 0.1084], ["Si", 0.1667, 1.0, 0.1084], ["Si", 0.3333, 0.3333, 0.1084], ["Si", 0.5, 0.6667, 0.1084], ["Si", 0.5, 0.1667, 0.1084], ["Si", 0.6667, 0.5, 0.1084], ["Si", 0.8333, 0.8333, 0.1084], ["Si", 0.6667, 1.0, 0.1084], ["Si", 0.8333, 0.3333, 0.1084], ["Si", 0.0, 0.6667, 0.1084], ["Si", 0.0, 0.1667, 0.1084], ["C", 0.1667, 0.6667, 0.122], ["C", 0.3333, 0.0, 0.122], ["C", 0.1667, 0.1667, 0.122], ["C", 0.3333, 0.5, 0.122], ["C", 0.5, 0.8333, 0.122], ["C", 0.5, 0.3333, 0.122], ["C", 0.6667, 0.6667, 0.122], ["C", 0.8333, 0.0, 0.122], ["C", 0.6667, 0.1667, 0.122], ["C", 0.8333, 0.5, 0.122], ["C", 0.0, 0.8333, 0.122], ["C", 0.0, 0.3333, 0.122], ["Si", 0.1667, 0.6667, 0.1626], ["Si", 0.3333, 0.0, 0.1626], ["Si", 0.1667, 0.1667, 0.1626], ["Si", 0.3333, 0.5, 0.1626], ["Si", 0.5, 0.8333, 0.1626], ["Si", 0.5, 0.3333, 0.1626], ["Si", 0.6667, 0.6667, 0.1626], ["Si", 0.8333, 0.0, 0.1626], ["Si", 0.6667, 0.1667, 0.1626], ["Si", 0.8333, 0.5, 0.1626], ["Si", 0.0, 0.8333, 0.1626], ["Si", 0.0, 0.3333, 0.1626], ["C", 1.0, 0.5, 0.1761], ["C", 0.1667, 0.8333, 0.1761], ["C", 0.0, 0.0, 0.1761], ["C", 0.1667, 0.3333, 0.1761], ["C", 0.3333, 0.6667, 0.1761], ["C", 0.3333, 0.1667, 0.1761], ["C", 0.5, 0.5, 0.1761], ["C", 0.6667, 0.8333, 0.1761], ["C", 0.5, 1.0, 0.1761], ["C", 0.6667, 0.3333, 0.1761], ["C", 0.8333, 0.6667, 0.1761], ["C", 0.8333, 0.1667, 0.1761], ["Si", 1.0, 0.5, 0.2168], ["Si", 0.1667, 0.8333, 0.2168], ["Si", 0.0, 0.0, 0.2168], ["Si", 0.1667, 0.3333, 0.2168], ["Si", 0.3333, 0.6667, 0.2168], ["Si", 0.3333, 0.1667, 0.2168], ["Si", 0.5, 0.5, 0.2168], ["Si", 0.6667, 0.8333, 0.2168], ["Si", 0.5, 1.0, 0.2168], ["Si", 0.6667, 0.3333, 0.2168], ["Si", 0.8333, 0.6667, 0.2168], ["Si", 0.8333, 0.1667, 0.2168], ["C", 0.1667, 0.6667, 0.2304], ["C", 0.3333, 0.0, 0.2304], ["C", 0.1667, 0.1667, 0.2304], ["C", 0.3333, 0.5, 0.2304], ["C", 0.5, 0.8333, 0.2304], ["C", 0.5, 0.3333, 0.2304], ["C", 0.6667, 0.6667, 0.2304], ["C", 0.8333, 0.0, 0.2304], ["C", 0.6667, 0.1667, 0.2304], ["C", 0.8333, 0.5, 0.2304], ["C", 0.0, 0.8333, 0.2304], ["C", 0.0, 0.3333, 0.2304], ["H", 0.1667, 0.6667, 0.2534], ["H", 0.3333, 0.0, 0.2534], ["H", 0.1667, 0.1667, 0.2534], ["H", 0.3333, 0.5, 0.2534], ["H", 0.5, 0.8333, 0.2534], ["H", 0.5, 0.3333, 0.2534], ["H", 0.6667, 0.6667, 0.2534], ["H", 0.8333, 0.0, 0.2534], ["H", 0.6667, 0.1667, 0.2534], ["H", 0.8333, 0.5, 0.2534], ["H", 0.0, 0.8333, 0.2534], ["H", 0.0, 0.3333, 0.2534], ["O", 0.275, 0.0713, 0.778], ["Zn", 0.3161, 0.7045, 0.8878], ["Zn", 0.4964, 0.5377, 0.886], ["O", 0.9735, 0.3371, 0.6803], ["O", 0.1734, 0.713, 0.8602], ["O", 0.9703, 0.8294, 0.799], ["O", 0.1494, 0.5594, 0.9098], ["Y", 0.6334, 0.8158, 0.7084], ["O", 0.1431, 0.1459, 0.6765], ["Zn", 0.2579, 0.2147, 0.7592], ["O", 0.0017, 0.3712, 0.8056], ["O", 0.1699, 0.5207, 0.7369], ["O", 0.5505, 0.2221, 0.7384], ["O", 0.4926, 0.0038, 0.6257], ["O", 0.162, 0.3281, 0.9637], ["Zn", 0.8898, 0.1932, 0.8703], ["O", 0.3359, 0.0155, 0.6893], ["O", 0.6576, 0.0186, 0.7246], ["O", 0.0544, 0.3897, 0.8618], ["O", 0.6672, 0.6831, 0.904], ["Zn", 0.1938, 0.6997, 0.7559], ["O", 0.5609, 0.9188, 0.8444], ["O", 0.1436, 0.6963, 0.7969], ["Y", 0.7791, 0.7262, 0.7682], ["O", 0.1675, 0.3316, 0.6264], ["O", 0.8433, 0.5189, 0.6752], ["Zn", 0.9896, 0.1524, 0.9444], ["O", 0.6616, 0.8323, 0.9643], ["Zn", 0.3462, 0.3496, 0.6518], ["O", 0.8327, 0.0095, 0.6766], ["O", 0.3529, 0.3312, 0.7273], ["O", 0.3946, 0.6414, 0.8015], ["O", 0.9814, 0.8566, 0.8688], ["Zn", 0.7265, 0.983, 0.8181], ["O", 0.051, 0.714, 0.7315], ["Zn", 0.1781, 0.8952, 0.8004], ["O", 0.6643, 0.1695, 0.6736], ["Zn", 0.0582, 0.3658, 0.7654], ["Y", 0.3436, 0.0195, 0.9333], ["O", 0.341, 0.1759, 0.9637], ["Zn", 0.6709, 0.6739, 0.9447], ["Zn", 0.8392, 0.6884, 0.7015], ["Zn", 0.3329, 0.5059, 0.721], ["Zn", 0.8182, 0.3279, 0.8235], ["Zn", 0.6698, 0.5074, 0.6532], ["Zn", 0.6331, 0.3438, 0.773], ["O", 0.202, 0.2004, 0.8463], ["Zn", 0.993, 0.1655, 0.6505], ["Zn", 0.5204, 0.0601, 0.8253], ["O", 0.9976, 0.1695, 0.9024], ["Zn", 0.527, 0.0702, 0.706], ["O", 0.835, 0.6708, 0.625], ["Zn", 0.8248, 0.1673, 0.7019], ["O", 0.8383, 0.518, 0.9032], ["Zn", 0.4989, 0.787, 0.7711], ["O", 0.1871, 0.8323, 0.9622], ["Zn", 0.3426, 0.8346, 0.6514], ["O", 0.6673, 0.8387, 0.6248], ["Zn", 0.16, 0.3886, 0.8974], ["O", 0.827, 0.6627, 0.9643], ["Zn", 0.6529, 0.4999, 0.8278], ["Zn", 0.9999, 0.6735, 0.6496], ["O", 0.3298, 0.3726, 0.9058], ["O", 0.3422, 0.6734, 0.9649], ["O", 0.7471, 0.538, 0.7308], ["Zn", 0.1689, 0.8356, 0.7016], ["O", 0.5069, 0.0075, 0.9649], ["Y", 0.1941, 0.5676, 0.8285], ["O", 0.7176, 0.2047, 0.8596], ["Zn", 0.3538, 0.2479, 0.8767], ["Zn", 0.076, 0.243, 0.8223], ["Zn", 0.6772, 0.3431, 0.8837], ["O", 0.0049, 0.8425, 0.6758], ["O", 0.6567, 0.1819, 0.7957], ["Zn", 0.1578, 0.0019, 0.6482], ["Zn", 0.825, 0.3418, 0.6518], ["O", 0.3531, 0.5094, 0.6783], ["Zn", 0.1653, 0.6408, 0.9465], ["O", 0.3875, 0.8628, 0.7545], ["O", 0.5033, 0.5057, 0.6258], ["Zn", 0.424, 0.0502, 0.7596], ["O", 0.3336, 0.6665, 0.6252], ["Zn", 0.5275, 0.719, 0.8362], ["O", 0.5069, 0.5076, 0.9647], ["Zn", 0.193, 0.8992, 0.8641], ["Zn", 0.7319, 0.1094, 0.7623], ["Zn", 0.888, 0.8644, 0.8332], ["O", 0.6809, 0.6838, 0.6751], ["O", 0.1951, 0.3149, 0.7838], ["O", 0.9946, 0.0013, 0.6248], ["Zn", 0.5104, 0.1805, 0.6497], ["O", 0.6908, 0.7047, 0.8237], ["Zn", 0.5044, 0.8346, 0.9452], ["Zn", 0.3326, 0.1955, 0.8174], ["O", 0.5743, 0.1706, 0.9105], ["Y", 0.9394, 0.4859, 0.7168], ["O", 0.676, 0.3405, 0.965], ["O", 0.2493, 0.0514, 0.8936], ["O", 0.7063, 0.923, 0.7795], ["Y", 0.1665, 0.5026, 0.6581], ["O", 0.1688, 0.692, 0.6747], ["O", 0.1713, 0.8427, 0.6257], ["O", 0.498, 0.3305, 0.6752], ["Zn", 0.5747, 0.024, 0.8825], ["O", 0.0032, 0.003, 0.9634], ["O", 0.8309, 0.1671, 0.9638], ["Zn", 0.6788, 0.1817, 0.9451], ["O", 0.9037, 0.0653, 0.8386], ["O", 0.4363, 0.8757, 0.9095], ["O", 0.484, 0.3672, 0.7986], ["Zn", 0.3147, 0.1837, 0.6983], ["Zn", 0.8295, 0.8356, 0.6483], ["O", 0.3325, 0.1685, 0.6265], ["O", 0.8516, 0.5082, 0.843], ["O", 0.8352, 0.1708, 0.6257], ["Zn", 0.34, 0.3491, 0.9465], ["Zn", 0.9987, 0.5363, 0.8783], ["O", 0.9915, 0.502, 0.9655], ["Zn", 0.6637, 0.0045, 0.6503], ["O", 0.8514, 0.8569, 0.7273], ["O", 0.7655, 0.5285, 0.7884], ["O", 0.5467, 0.3971, 0.8643], ["Zn", 0.5061, 0.6717, 0.6512], ["O", 0.3265, 0.0149, 0.8319], ["Zn", 0.9459, 0.628, 0.8093], ["O", 0.5056, 0.838, 0.6732], ["O", 0.5225, 0.6461, 0.7451], ["Zn", 0.9845, 0.993, 0.6998], ["Zn", 0.0676, 0.0628, 0.8803], ["Zn", 0.4054, 0.4842, 0.7843], ["O", 0.882, 0.28, 0.7419], ["O", 0.6691, 0.3429, 0.6252], ["Zn", 0.8366, 0.6919, 0.8894], ["Zn", 0.5662, 0.3955, 0.7159], ["O", 0.3787, 0.5983, 0.8631], ["Zn", 0.8349, 0.5053, 0.9446], ["O", 0.9991, 0.5009, 0.6252]]}, "structure_after_r2scan": {"lattice_angstrom": [[9.228, 5.328, 0.0], [-9.228, 5.328, 0.0], [0.0, 0.0, 46.448]], "sites_fractional": [["Si", 0.0002, 0.5001, 0.59], ["Si", 0.1677, 0.8353, 0.5898], ["Si", 0.9977, 0.9996, 0.5892], ["Si", 0.1664, 0.3325, 0.5908], ["Si", 0.333, 0.6657, 0.5897], ["Si", 0.3335, 0.1671, 0.5904], ["Si", 0.5009, 0.5008, 0.5905], ["Si", 0.6662, 0.8344, 0.5894], ["Si", 0.4981, 0.0008, 0.5899], ["Si", 0.6684, 0.3364, 0.5898], ["Si", 0.8339, 0.667, 0.5896], ["Si", 0.8333, 0.1677, 0.5902], ["C", 0.1668, 0.6675, 0.5768], ["C", 0.3332, 0.0016, 0.5764], ["C", 0.1667, 0.1668, 0.5771], ["C", 0.3331, 0.4988, 0.577], ["C", 0.499, 0.834, 0.5767], ["C", 0.4999, 0.3338, 0.577], ["C", 0.6666, 0.6671, 0.5767], ["C", 0.8327, 0.0012, 0.5762], ["C", 0.6664, 0.1676, 0.577], ["C", 0.8345, 0.501, 0.5763], ["C", 0.0003, 0.8341, 0.5764], ["C", 0.0008, 0.3336, 0.577], ["Si", 0.1665, 0.6668, 0.5359], ["Si", 0.3333, 0.0004, 0.5358], ["Si", 0.1668, 0.1668, 0.536], ["Si", 0.3331, 0.4995, 0.536], ["Si", 0.4997, 0.8335, 0.5359], ["Si", 0.4998, 0.3333, 0.536], ["Si", 0.6665, 0.6665, 0.5359], ["Si", 0.8331, 0.0003, 0.5357], ["Si", 0.6666, 0.1667, 0.536], ["Si", 0.8335, 0.5001, 0.5358], ["Si", 0.0001, 0.8333, 0.5357], ["Si", 0.0002, 0.3333, 0.536], ["C", 0.1667, 0.5, 0.5224], ["C", 0.3333, 0.8333, 0.5224], ["C", 0.1667, 1.0, 0.5224], ["C", 0.3333, 0.3333, 0.5224], ["C", 0.5, 0.6667, 0.5224], ["C", 0.5, 0.1667, 0.5224], ["C", 0.6667, 0.5, 0.5224], ["C", 0.8333, 0.8333, 0.5224], ["C", 0.6667, 1.0, 0.5224], ["C", 0.8333, 0.3333, 0.5224], ["C", 0.0, 0.6667, 0.5224], ["C", 0.0, 0.1667, 0.5224], ["Si", 0.1667, 0.5, 0.4816], ["Si", 0.3333, 0.8333, 0.4816], ["Si", 0.1667, 1.0, 0.4816], ["Si", 0.3333, 0.3333, 0.4816], ["Si", 0.5, 0.6667, 0.4816], ["Si", 0.5, 0.1667, 0.4816], ["Si", 0.6667, 0.5, 0.4816], ["Si", 0.8333, 0.8333, 0.4816], ["Si", 0.6667, 1.0, 0.4816], ["Si", 0.8333, 0.3333, 0.4816], ["Si", 0.0, 0.6667, 0.4816], ["Si", 0.0, 0.1667, 0.4816], ["C", 0.1667, 0.6667, 0.468], ["C", 0.3333, 0.0, 0.468], ["C", 0.1667, 0.1667, 0.468], ["C", 0.3333, 0.5, 0.468], ["C", 0.5, 0.8333, 0.468], ["C", 0.5, 0.3333, 0.468], ["C", 0.6667, 0.6667, 0.468], ["C", 0.8333, 0.0, 0.468], ["C", 0.6667, 0.1667, 0.468], ["C", 0.8333, 0.5, 0.468], ["C", 0.0, 0.8333, 0.468], ["C", 0.0, 0.3333, 0.468], ["Si", 0.1667, 0.6667, 0.4274], ["Si", 0.3333, 0.0, 0.4274], ["Si", 0.1667, 0.1667, 0.4274], ["Si", 0.3333, 0.5, 0.4274], ["Si", 0.5, 0.8333, 0.4274], ["Si", 0.5, 0.3333, 0.4274], ["Si", 0.6667, 0.6667, 0.4274], ["Si", 0.8333, 0.0, 0.4274], ["Si", 0.6667, 0.1667, 0.4274], ["Si", 0.8333, 0.5, 0.4274], ["Si", 0.0, 0.8333, 0.4274], ["Si", 0.0, 0.3333, 0.4274], ["C", 1.0, 0.5, 0.4139], ["C", 0.1667, 0.8333, 0.4139], ["C", 0.0, 0.0, 0.4139], ["C", 0.1667, 0.3333, 0.4139], ["C", 0.3333, 0.6667, 0.4139], ["C", 0.3333, 0.1667, 0.4139], ["C", 0.5, 0.5, 0.4139], ["C", 0.6667, 0.8333, 0.4139], ["C", 0.5, 1.0, 0.4139], ["C", 0.6667, 0.3333, 0.4139], ["C", 0.8333, 0.6667, 0.4139], ["C", 0.8333, 0.1667, 0.4139], ["Si", 1.0, 0.5, 0.3732], ["Si", 0.1667, 0.8333, 0.3732], ["Si", 0.0, 0.0, 0.3732], ["Si", 0.1667, 0.3333, 0.3732], ["Si", 0.3333, 0.6667, 0.3732], ["Si", 0.3333, 0.1667, 0.3732], ["Si", 0.5, 0.5, 0.3732], ["Si", 0.6667, 0.8333, 0.3732], ["Si", 0.5, 1.0, 0.3732], ["Si", 0.6667, 0.3333, 0.3732], ["Si", 0.8333, 0.6667, 0.3732], ["Si", 0.8333, 0.1667, 0.3732], ["C", 0.1667, 0.6667, 0.3596], ["C", 0.3333, 0.0, 0.3596], ["C", 0.1667, 0.1667, 0.3596], ["C", 0.3333, 0.5, 0.3596], ["C", 0.5, 0.8333, 0.3596], ["C", 0.5, 0.3333, 0.3596], ["C", 0.6667, 0.6667, 0.3596], ["C", 0.8333, 0.0, 0.3596], ["C", 0.6667, 0.1667, 0.3596], ["C", 0.8333, 0.5, 0.3596], ["C", 0.0, 0.8333, 0.3596], ["C", 0.0, 0.3333, 0.3596], ["H", 0.1667, 0.6667, 0.3365], ["H", 0.3333, 0.0, 0.3365], ["H", 0.1667, 0.1667, 0.3365], ["H", 0.3333, 0.5, 0.3365], ["H", 0.5, 0.8333, 0.3365], ["H", 0.5, 0.3333, 0.3365], ["H", 0.6667, 0.6667, 0.3365], ["H", 0.8333, 0.0, 0.3365], ["H", 0.6667, 0.1667, 0.3365], ["H", 0.8333, 0.5, 0.3365], ["H", 0.0, 0.8333, 0.3365], ["H", 0.0, 0.3333, 0.3365], ["Si", 0.996, 0.4968, 0.001], ["Si", 0.1673, 0.8298, 0.9984], ["Si", 0.001, 0.9975, 0.9984], ["Si", 0.164, 0.3308, 0.9996], ["Si", 0.3348, 0.6649, 0.0005], ["Si", 0.3326, 0.1664, 0.9999], ["Si", 0.5008, 0.5003, 0.0002], ["Si", 0.6672, 0.8342, 0.9999], ["Si", 0.4993, 0.9993, 0.0009], ["Si", 0.6659, 0.3338, 0.0004], ["Si", 0.8332, 0.6664, 0.9998], ["Si", 0.8315, 0.1651, 0.9997], ["C", 0.1664, 0.6643, 0.0132], ["C", 0.3317, 0.9985, 0.0129], ["C", 0.1662, 0.1654, 0.0133], ["C", 0.3323, 0.4976, 0.0133], ["C", 0.5004, 0.8333, 0.0137], ["C", 0.4992, 0.3327, 0.0135], ["C", 0.6672, 0.6676, 0.0134], ["C", 0.8341, 0.9997, 0.0129], ["C", 0.6659, 0.1662, 0.0135], ["C", 0.8316, 0.4998, 0.0141], ["C", 0.0017, 0.8316, 0.0124], ["C", 0.9981, 0.331, 0.0134], ["Si", 0.1665, 0.6664, 0.054], ["Si", 0.3325, 0.9995, 0.0539], ["Si", 0.1665, 0.1663, 0.0538], ["Si", 0.3328, 0.4992, 0.054], ["Si", 0.5002, 0.8333, 0.0542], ["Si", 0.4997, 0.3332, 0.0541], ["Si", 0.6669, 0.667, 0.054], ["Si", 0.8336, 1.0, 0.0537], ["Si", 0.6667, 0.1666, 0.0542], ["Si", 0.8329, 0.5001, 0.0543], ["Si", 0.0006, 0.8331, 0.0535], ["Si", 0.9997, 0.3325, 0.0541], ["C", 0.1667, 0.5, 0.0676], ["C", 0.3333, 0.8333, 0.0676], ["C", 0.1667, 1.0, 0.0676], ["C", 0.3333, 0.3333, 0.0676], ["C", 0.5, 0.6667, 0.0676], ["C", 0.5, 0.1667, 0.0676], ["C", 0.6667, 0.5, 0.0676], ["C", 0.8333, 0.8333, 0.0676], ["C", 0.6667, 1.0, 0.0676], ["C", 0.8333, 0.3333, 0.0676], ["C", 0.0, 0.6667, 0.0676], ["C", 0.0, 0.1667, 0.0676], ["Si", 0.1667, 0.5, 0.1084], ["Si", 0.3333, 0.8333, 0.1084], ["Si", 0.1667, 1.0, 0.1084], ["Si", 0.3333, 0.3333, 0.1084], ["Si", 0.5, 0.6667, 0.1084], ["Si", 0.5, 0.1667, 0.1084], ["Si", 0.6667, 0.5, 0.1084], ["Si", 0.8333, 0.8333, 0.1084], ["Si", 0.6667, 1.0, 0.1084], ["Si", 0.8333, 0.3333, 0.1084], ["Si", 0.0, 0.6667, 0.1084], ["Si", 0.0, 0.1667, 0.1084], ["C", 0.1667, 0.6667, 0.122], ["C", 0.3333, 0.0, 0.122], ["C", 0.1667, 0.1667, 0.122], ["C", 0.3333, 0.5, 0.122], ["C", 0.5, 0.8333, 0.122], ["C", 0.5, 0.3333, 0.122], ["C", 0.6667, 0.6667, 0.122], ["C", 0.8333, 0.0, 0.122], ["C", 0.6667, 0.1667, 0.122], ["C", 0.8333, 0.5, 0.122], ["C", 0.0, 0.8333, 0.122], ["C", 0.0, 0.3333, 0.122], ["Si", 0.1667, 0.6667, 0.1626], ["Si", 0.3333, 0.0, 0.1626], ["Si", 0.1667, 0.1667, 0.1626], ["Si", 0.3333, 0.5, 0.1626], ["Si", 0.5, 0.8333, 0.1626], ["Si", 0.5, 0.3333, 0.1626], ["Si", 0.6667, 0.6667, 0.1626], ["Si", 0.8333, 0.0, 0.1626], ["Si", 0.6667, 0.1667, 0.1626], ["Si", 0.8333, 0.5, 0.1626], ["Si", 0.0, 0.8333, 0.1626], ["Si", 0.0, 0.3333, 0.1626], ["C", 1.0, 0.5, 0.1761], ["C", 0.1667, 0.8333, 0.1761], ["C", 0.0, 0.0, 0.1761], ["C", 0.1667, 0.3333, 0.1761], ["C", 0.3333, 0.6667, 0.1761], ["C", 0.3333, 0.1667, 0.1761], ["C", 0.5, 0.5, 0.1761], ["C", 0.6667, 0.8333, 0.1761], ["C", 0.5, 1.0, 0.1761], ["C", 0.6667, 0.3333, 0.1761], ["C", 0.8333, 0.6667, 0.1761], ["C", 0.8333, 0.1667, 0.1761], ["Si", 1.0, 0.5, 0.2168], ["Si", 0.1667, 0.8333, 0.2168], ["Si", 0.0, 0.0, 0.2168], ["Si", 0.1667, 0.3333, 0.2168], ["Si", 0.3333, 0.6667, 0.2168], ["Si", 0.3333, 0.1667, 0.2168], ["Si", 0.5, 0.5, 0.2168], ["Si", 0.6667, 0.8333, 0.2168], ["Si", 0.5, 1.0, 0.2168], ["Si", 0.6667, 0.3333, 0.2168], ["Si", 0.8333, 0.6667, 0.2168], ["Si", 0.8333, 0.1667, 0.2168], ["C", 0.1667, 0.6667, 0.2304], ["C", 0.3333, 0.0, 0.2304], ["C", 0.1667, 0.1667, 0.2304], ["C", 0.3333, 0.5, 0.2304], ["C", 0.5, 0.8333, 0.2304], ["C", 0.5, 0.3333, 0.2304], ["C", 0.6667, 0.6667, 0.2304], ["C", 0.8333, 0.0, 0.2304], ["C", 0.6667, 0.1667, 0.2304], ["C", 0.8333, 0.5, 0.2304], ["C", 0.0, 0.8333, 0.2304], ["C", 0.0, 0.3333, 0.2304], ["H", 0.1667, 0.6667, 0.2534], ["H", 0.3333, 0.0, 0.2534], ["H", 0.1667, 0.1667, 0.2534], ["H", 0.3333, 0.5, 0.2534], ["H", 0.5, 0.8333, 0.2534], ["H", 0.5, 0.3333, 0.2534], ["H", 0.6667, 0.6667, 0.2534], ["H", 0.8333, 0.0, 0.2534], ["H", 0.6667, 0.1667, 0.2534], ["H", 0.8333, 0.5, 0.2534], ["H", 0.0, 0.8333, 0.2534], ["H", 0.0, 0.3333, 0.2534], ["O", 0.2412, 0.0437, 0.7742], ["Zn", 0.3062, 0.6881, 0.8891], ["Zn", 0.4849, 0.5217, 0.8869], ["O", 0.9741, 0.3347, 0.681], ["O", 0.1551, 0.6884, 0.8621], ["O", 0.9379, 0.8018, 0.799], ["O", 0.1439, 0.5426, 0.9118], ["Y", 0.6389, 0.8189, 0.7069], ["O", 0.1485, 0.1405, 0.6763], ["Zn", 0.2591, 0.216, 0.7612], ["O", 0.9814, 0.3445, 0.8076], ["O", 0.1715, 0.5109, 0.7395], ["O", 0.5509, 0.2177, 0.7411], ["O", 0.492, 0.0026, 0.6257], ["O", 0.1589, 0.324, 0.9641], ["Zn", 0.8821, 0.1716, 0.8737], ["O", 0.3317, 0.012, 0.7073], ["O", 0.6531, 0.0137, 0.7247], ["O", 0.0416, 0.3718, 0.8638], ["O", 0.655, 0.6697, 0.9045], ["Zn", 0.1987, 0.6857, 0.7597], ["O", 0.5309, 0.9019, 0.8417], ["O", 0.1118, 0.6646, 0.7979], ["Y", 0.7641, 0.7113, 0.7664], ["O", 0.1658, 0.3286, 0.6269], ["O", 0.8481, 0.5169, 0.6754], ["Zn", 0.9848, 0.1454, 0.9463], ["O", 0.66, 0.8302, 0.9642], ["Zn", 0.3468, 0.3453, 0.6525], ["O", 0.8384, 0.0127, 0.6768], ["O", 0.3574, 0.3319, 0.7293], ["O", 0.3777, 0.6181, 0.8022], ["O", 0.9655, 0.8369, 0.8687], ["Zn", 0.7098, 0.9897, 0.8186], ["O", 0.0614, 0.7028, 0.7338], ["Zn", 0.1409, 0.8662, 0.7965], ["O", 0.6623, 0.1667, 0.6727], ["Zn", 0.0517, 0.3545, 0.7679], ["Y", 0.3343, 0.0098, 0.9342], ["O", 0.337, 0.1687, 0.9641], ["Zn", 0.6672, 0.6694, 0.9455], ["Zn", 0.8377, 0.6845, 0.7], ["Zn", 0.3379, 0.5054, 0.7221], ["Zn", 0.7975, 0.2952, 0.8269], ["Zn", 0.6707, 0.5025, 0.6534], ["Zn", 0.6118, 0.3065, 0.779], ["O", 0.1838, 0.1762, 0.8478], ["Zn", 0.9935, 0.1636, 0.65], ["Zn", 0.4495, 0.9692, 0.8111], ["O", 0.9933, 0.1515, 0.9041], ["Zn", 0.5455, 0.0945, 0.7066], ["O", 0.8373, 0.6684, 0.625], ["Zn", 0.834, 0.1638, 0.7037], ["O", 0.8294, 0.5051, 0.9038], ["Zn", 0.4945, 0.7651, 0.7723], ["O", 0.1824, 0.8252, 0.9627], ["Zn", 0.3451, 0.8277, 0.6492], ["O", 0.6672, 0.8375, 0.6247], ["Zn", 0.1522, 0.3717, 0.899], ["O", 0.8252, 0.6598, 0.9644], ["Zn", 0.637, 0.4775, 0.8306], ["Zn", 0.0027, 0.6703, 0.6491], ["O", 0.321, 0.3548, 0.9067], ["O", 0.3413, 0.6696, 0.9651], ["O", 0.7531, 0.5395, 0.7298], ["Zn", 0.1642, 0.8225, 0.7022], ["O", 0.5013, 0.0009, 0.965], ["Y", 0.1715, 0.546, 0.8303], ["O", 0.7171, 0.1875, 0.8638], ["Zn", 0.3405, 0.2281, 0.8777], ["Zn", 0.0542, 0.2162, 0.8244], ["Zn", 0.6671, 0.3265, 0.8857], ["O", 0.0123, 0.8397, 0.6758], ["O", 0.6434, 0.1486, 0.7979], ["Zn", 0.1548, 0.9987, 0.6468], ["Zn", 0.8285, 0.3399, 0.6521], ["O", 0.3514, 0.5027, 0.6786], ["Zn", 0.1627, 0.6339, 0.9477], ["O", 0.3846, 0.868, 0.7712], ["O", 0.5028, 0.5011, 0.6262], ["Zn", 0.3802, 0.0252, 0.751], ["O", 0.3324, 0.6604, 0.6251], ["Zn", 0.514, 0.7101, 0.8382], ["O", 0.5033, 0.5027, 0.9649], ["Zn", 0.1722, 0.8735, 0.8635], ["Zn", 0.7218, 0.0952, 0.763], ["Zn", 0.8628, 0.8439, 0.8339], ["O", 0.6836, 0.6815, 0.6737], ["O", 0.1788, 0.2936, 0.7872], ["O", 0.9924, 0.998, 0.6249], ["Zn", 0.5144, 0.1835, 0.6481], ["O", 0.6671, 0.6769, 0.8287], ["Zn", 0.5017, 0.8308, 0.9451], ["Zn", 0.3, 0.1511, 0.8187], ["O", 0.5591, 0.158, 0.9115], ["Y", 0.9357, 0.4806, 0.719], ["O", 0.6707, 0.3349, 0.9651], ["O", 0.2386, 0.0286, 0.893], ["O", 0.6998, 0.9071, 0.7808], ["Y", 0.1669, 0.4997, 0.6586], ["O", 0.1773, 0.6956, 0.6738], ["O", 0.1722, 0.8417, 0.6255], ["O", 0.4955, 0.3198, 0.6765], ["Zn", 0.5526, 0.012, 0.8805], ["O", 0.0028, 0.996, 0.9638], ["O", 0.8264, 0.1638, 0.9639], ["Zn", 0.6707, 0.1741, 0.9455], ["O", 0.8809, 0.0415, 0.8398], ["O", 0.4304, 0.8638, 0.9088], ["O", 0.4579, 0.3251, 0.8026], ["Zn", 0.3138, 0.1832, 0.7001], ["Zn", 0.827, 0.83, 0.6466], ["O", 0.3331, 0.1658, 0.6266], ["O", 0.8254, 0.4797, 0.8422], ["O", 0.8341, 0.1688, 0.6258], ["Zn", 0.3366, 0.3416, 0.9476], ["Zn", 0.9906, 0.5163, 0.8822], ["O", 0.9875, 0.4965, 0.9659], ["Zn", 0.6637, 0.0026, 0.6498], ["O", 0.8526, 0.8515, 0.7264], ["O", 0.7317, 0.5067, 0.7873], ["O", 0.5331, 0.3773, 0.8665], ["Zn", 0.5042, 0.6652, 0.6509], ["O", 0.2853, 0.9689, 0.8284], ["Zn", 0.9132, 0.5964, 0.8082], ["O", 0.5063, 0.8339, 0.672], ["O", 0.5281, 0.6578, 0.7414], ["Zn", 0.9877, 0.9872, 0.6993], ["Zn", 0.0561, 0.038, 0.8829], ["Zn", 0.3818, 0.4483, 0.7977], ["O", 0.8802, 0.27, 0.7425], ["O", 0.6721, 0.3439, 0.6253], ["Zn", 0.82, 0.6734, 0.8891], ["Zn", 0.5654, 0.3902, 0.7198], ["O", 0.3623, 0.5776, 0.8636], ["Zn", 0.8303, 0.5, 0.9457], ["O", 0.0008, 0.499, 0.6255]]}, "definitions": "The barrier for holes is the channel's valence edge less the insulator's, and that for electrons is the insulator's conduction edge less the channel's. By our own rule, the glass's valence edge passes over one filled level for every 20 anions, which in oxides usually puts it 0.2 to 0.7 eV under the highest, and with nitrogen can put it further. Its conduction edge passes over up to as many empty levels that are spread over fewer than ten atoms.", "run_times": ["r²SCAN and HSE06 on the channel's crystal (8 atoms): 8 s on 16 vCPUs (Intel Xeon).", "melt, quench and vibrations of the glass with PET-MAD, 6 runs (131 atoms): 2,338 to 2,551 s each on 4 vCPUs (AMD EPYC).", "r²SCAN relaxation of the glass in the DFT code, 6 runs (131 atoms): 335 to 768 s each on 16 vCPUs (Intel Xeon).", "levels of the glass in the DFT code, once with HSE06 and twice with dielectric-dependent PBE0, 6 runs (131 atoms): 613 to 1,417 s each on 16 vCPUs (AMD EPYC, Intel Xeon).", "melt and quench of the insulator on the channel with PET-MAD, 10 runs (305 atoms): 718 to 2,008 s each on 16 vCPUs (AMD EPYC, Intel Xeon).", "r²SCAN relaxation of the stack in the DFT code, 10 runs (401 atoms): 384 to 842 s each on 16 vCPUs (Intel Xeon)."]}